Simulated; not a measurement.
{"formula": "LaNiCu2Al4", "space_group": "R-3m", "property": "Bader charges", "method": {"name": "r²SCAN, with Bader's analysis of the density", "program": "our DFT code", "known_error": "In our tests on over 100 crystals, our DFT code's and VASP's mean charges of an element differed by 0.01 e in the median, and by about 0.3 e at most, in perchlorates, where our DFT code's match a calculation with all the electrons."}, "notes": ["Sites are numbered by element in the order of the structure's list, and are given only where an element's atoms differ by 0.05 e or more.", "A Bader charge is not an oxidation state: in a salt it's usually smaller, and in an alloy it also counts how the atoms share the space.", "Our own script averages the atoms' charges, and gives any maximum of the density on a bond between two like atoms of a non-metal or metalloid to those atoms.", "Electrons between the atoms, as in an electride, count as an atom's unless the density has a maximum there."], "values": {"mean_charges_e": {"La": 1.28, "Ni": -2.13, "Cu": -1.69, "Al": 1.06}, "charges_of_unlike_sites_e": {"Al1": 1.46, "Al2": 0.66}, "mean_basin_volumes_Å3": {"La": 25.1, "Ni": 19.5, "Cu": 21.3, "Al": 11.7}}, "structure": {"cell": {"a": 4.129, "c": 27.255}, "sites": [["La", "3a", 0, 0, 0], ["Ni", "3b", 0, 0, 0.5], ["Cu", "6c", 0, 0, 0.2312], ["Al", "6c", 0, 0, 0.1355], ["Al", "6c", 0, 0, 0.4112]], "relaxed_in": "r²SCAN", "starting_structure": "a calculated one from the Alexandria database"}, "ground_state": {"method": "r²SCAN", "program": "our DFT code", "energy_above_hull_meV_per_atom": 101, "magnetic_order": "none"}, "run_times": {"this_property": ["Our DFT code, r²SCAN single point with Bader charges (8 atoms, 722 k-points): 41 s on 4 vCPUs (AMD EPYC)."]}}